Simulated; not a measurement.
{"formula": "Mn2Pd8Al", "space_group": "C2/m", "property": "electric field gradients and quadrupole couplings", "method": {"name": "r²SCAN", "program": "our DFT code", "known_error": "In our tests on 74 crystals, none a known magnet or with a U, 83 quadrupole couplings lay typically 10% from the measured ones, but small ones can be far off, and in four salts with nearly degenerate d orbitals Fe's Mössbauer splittings were mostly 1.6 to 3 times too large."}, "notes": ["The gradients are for atoms at rest. Vzz is the tensor's principal value of largest size. A coupling is the size of eQVzz/h, for the isotope's tabulated quadrupole moment Q (Stone, IAEA, INDC(NDS)-0833, 2021). A site's number counts its element's sites in the structure's order.", "The gradients are those of the magnetic state, whose order, uneven filling of the orbitals or slight distortion can give a site a gradient or an asymmetry that the structure's symmetry forbids. Where it makes a site's atoms differ, the largest is given. An NQR line leaves out the hyperfine field of that order, which would split it.", "The remaining notes are on the crystal's structure and ground state.", "r²SCAN can give a metal moments that are too large, or that the real one lacks, and can choose the wrong order."], "caution": "Some of these results are doubtful; see the notes after them.", "structure": {"cell": {"a": 13.855, "b": 3.997, "c": 6.066, "beta": 105}, "sites": [["Mn", "4i", 0.2767, 0, 0.3537], ["Pd", "4i", 0.0948, 0, 0.4537], ["Pd", "4i", 0.1774, 0, 0.9161], ["Pd", "4i", 0.3571, 0, 0.8078], ["Pd", "4i", 0.4584, 0, 0.2656], ["Al", "2a", 0, 0, 0]], "relaxed_in": "r²SCAN", "starting_structure": "a calculated one from the Alexandria database"}, "values": {"sites": {"Mn": {"Vzz_1e21_V_per_m2": -1.31, "asymmetry": 0.09, "isotope": "55Mn", "quadrupole_coupling_size_MHz": 10.5, "highest_NQR_line_MHz": 3.14}, "Pd1": {"Vzz_1e21_V_per_m2": 2.71, "asymmetry": 0.7, "isotope": "105Pd", "quadrupole_coupling_size_MHz": 43.3, "highest_NQR_line_MHz": 12.0}, "Pd2": {"Vzz_1e21_V_per_m2": 3.3, "asymmetry": 0.51, "isotope": "105Pd", "quadrupole_coupling_size_MHz": 52.6, "highest_NQR_line_MHz": 15.1}, "Pd3": {"Vzz_1e21_V_per_m2": -4.21, "asymmetry": 0.89, "isotope": "105Pd", "quadrupole_coupling_size_MHz": 67.2, "highest_NQR_line_MHz": 18.1}, "Pd4": {"Vzz_1e21_V_per_m2": 3.56, "asymmetry": 0.85, "isotope": "105Pd", "quadrupole_coupling_size_MHz": 56.8, "highest_NQR_line_MHz": 15.4}, "Al": {"Vzz_1e21_V_per_m2": -0.77, "asymmetry": 0.57, "Vzz_axis": "at 23° to its shortest bond (to Pd)", "isotope": "27Al", "quadrupole_coupling_size_MHz": 2.74, "highest_NQR_line_MHz": 0.778}}}, "ground_state": {"method": "r²SCAN", "program": "our DFT code", "energy_above_hull_meV_per_atom": 27, "magnetic_order": "antiferromagnetic"}, "notes_on_the_results": {"notes": ["By Löwdin's projections, Al's p orbital along the axis of Vzz holds 0.73 electrons, and the two across it 0.70 each on average. These counts move charge from anions to cations, so they compare only between sites with like neighbours, and to about 0.03 electron. In our tests an imbalance of under 0.2 electron followed the gradient poorly.", "The gradient at Pd1, Pd2, Pd3 and Pd4 is what is left of large parts that cancel. In our repeats of gradients over 0.3 × 10²¹ V/m² that passed our other checks, our DFT code's and VASP's sizes differed by over a quarter at 3 of 36 sites of Pd and 12 of 55 of Pt.", "At Mn, Pd1, Pd2, Pd3 and Pd4, a coarser mesh of k-points may change the gradient by up to a quarter, or by 0.04 × 10²¹ V/m² where it is small.", "Where the asymmetry is near 1, Vzz's sign and axis say little."]}, "run_times": {"this_property": ["Our DFT code, r²SCAN single point with electric field gradients, 2 runs (11 atoms, spin-polarised): 2.5 min (600 k-points) and 4.9 min (1,280 k-points) on 16 vCPUs (Intel Xeon).", "Our DFT code, r²SCAN single point (11 atoms, 600 k-points, spin-polarised): 76 s on 16 vCPUs (AMD EPYC).", "Together these used 2.3 vCPU-hours."]}}